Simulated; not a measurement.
{"formula": "Ti5NbSn2", "space_group": "P-4m2", "property": "Bader charges", "method": {"name": "r²SCAN, with Bader's analysis of the density", "program": "our DFT code", "known_error": "In our tests on over 100 crystals, our DFT code's and VASP's mean charges of an element differed by 0.01 e in the median, and by about 0.3 e at most, in perchlorates, where our DFT code's match a calculation with all the electrons."}, "notes": ["Sites are numbered by element in the order of the structure's list, and are given only where an element's atoms differ by 0.05 e or more.", "A Bader charge is not an oxidation state: in a salt it's usually smaller, and in an alloy it also counts how the atoms share the space.", "Our own script averages the atoms' charges, and gives any maximum of the density on a bond between two like atoms of a non-metal or metalloid to those atoms.", "Electrons between the atoms, as in an electride, count as an atom's unless the density has a maximum there.", "The values leave out spin–orbit coupling.", "The remaining notes are on the crystal's structure and ground state.", "r²SCAN can give a metal moments that are too large, or that the real one lacks, and can choose the wrong order."], "values": {"mean_charges_e": {"Ti": 0.72, "Nb": -0.36, "Sn": -1.63}, "charges_of_unlike_sites_e": {"Ti1": 0.88, "Ti2": 0.69}, "mean_basin_volumes_Å3": {"Ti": 13.9, "Nb": 21.5, "Sn": 27.5}}, "structure": {"cell": {"a": 5.3, "c": 5.195}, "sites": [["Ti", "1a", 0, 0, 0], ["Ti", "4k", 0.2511, 0.5, 0.2581], ["Nb", "1d", 0, 0, 0.5], ["Sn", "2g", 0, 0.5, 0.754]], "relaxed_in": "r²SCAN", "starting_structure": "a calculated one from the Open Quantum Materials Database"}, "ground_state": {"method": "r²SCAN", "program": "our DFT code", "energy_above_hull_meV_per_atom": 29, "magnetic_order": "ferromagnetic"}, "run_times": {"this_property": ["Our DFT code, r²SCAN single point with Bader charges (8 atoms, 600 k-points, spin-polarised): 2.5 min on 4 vCPUs (Intel Xeon)."]}}